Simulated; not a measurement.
{"material": "amorphous Zr₆₇Ti₂₁Hf₁₂ oxide", "family": "optical oxide films and glasses", "design": {"base": "Zr", "second": "Ti", "second_percent": 21, "third": "Hf", "third_percent": 12, "fourth": null, "fourth_percent": 0}, "nominal_atomic_percent": {"Hf": 4.0, "O": 66.67, "Ti": 7.0, "Zr": 22.33}, "method": "One cell of this glass, which learned potentials quenched from the melt and DFT then relaxed. One cell's values scatter about the glass's. Springs kept the hot anions from pairing. So fast a quench leaves more disorder than a real glass has, and the composition may really crystallise or unmix. VASP then calculated the cells in r²SCAN+rVV10 at one k-point, without spin. A cell counts as relaxed if no force is over 0.15 eV/Å. A learned potential proposes how the ions follow a strain or a field, and directions in which it slides are pinned. That can leave one cell's modulus a fifth too high. The moduli are Voigt's averages, an upper bound. Neighbours are counted within 1.32 times the cation's usual distance to its three nearest anions, and their means are over the cations. The mean bond length averages each kind of bond's median. The formation energy is from the elements' crystals and molecules, whose runs had their own cutoff and k-meshes, with no correction. The electrons' responses are plain r²SCAN's. The spectrum is of independent electrons on a finer mesh, with the empty bands raised by HSE06's shift. Tauc's line is fitted where α is 30,000 to 200,000 per cm, and no gap is given where it ends well below the cells' lowest transitions. The index is at 633 nm, from ε∞ in a finite field, with that spectrum's dispersion.", "check_against_measurements": {"summary": "Against measurements on dense films and bulk glasses of oxides and oxynitrides, this method's mean error, and its root-mean-square error in a change, were: density 1% low and 5% (45 cases); Young's modulus 18% low and 21% (29 cases); index 1% high and 3% (34 cases); dielectric constant κ 3% low and 37% (76 cases); Tauc gap 13% low and 23% (31 cases, and 1 with no value). Over amorphous materials of all sorts, they were 1% high and 2% for 50 bond lengths, and 1% high and 13% for 53 coordination numbers. No formation energy or thermal conductivity was compared.", "properties": {"density": {"bar": "met", "least_change_taken_as_resolved": "12%"}, "Young's modulus": {"bar": "missed, with an error in a change of 21% (23% among films), against a bar of 11% and 64% for predicting no change", "least_change_taken_as_resolved": "26%"}, "refractive index": {"bar": "missed, with an error in a change of 4.1% among films, against a bar of 3.5% and 19% for predicting no change", "least_change_taken_as_resolved": "7%"}, "dielectric constant κ": {"bar": "missed, with an error in a change of 37% (45% among films), against a bar of 15% and 90% for predicting no change", "least_change_taken_as_resolved": "57%"}, "Tauc gap": {"bar": "missed, with an error in a change of 23%, against a bar of 9% and 39% for predicting no change", "least_change_taken_as_resolved": "26%"}, "mean bond length": {"bar": "missed, with an error in a change of 2.7% among films, against a bar of 2% and 22% for predicting no change", "least_change_taken_as_resolved": "4%"}, "mean coordination number": {"bar": "missed, with an error in a change of 13% (15% among films), against a bar of 10% and 69% for predicting no change", "least_change_taken_as_resolved": "17%"}}}, "known_limit": "In the comparison with measurements, five of nine films with much La or Zr had a calculated κ of 1.6 to 1.8 times the measured one, though two of LaLuO₃ had a third too little. So a rise in κ that comes from adding either may not be real.", "atoms_in_the_cell": {"Hf": 4, "O": 66, "Ti": 7, "Zr": 22}, "density_g_per_cm3": 5.733, "youngs_modulus_gpa": 157.62, "mean_coordination": 6.576, "mean_bond_length_angstrom": 2.105, "formation_energy_ev_per_atom": -3.607, "static_dielectric_constant": 24.268, "refractive_index": 2.228, "tauc_gap_ev": 4.621, "bulk_modulus_gpa": 135.401, "shear_modulus_gpa": 60.345, "electronic_dielectric_constant": 4.777, "hse06_gap_between_levels_at_gamma_ev": 4.405, "failures": [], "structure_from_the_learned_potential": {"cubic_cell_side_angstrom": 10.595, "positions_angstrom": {"Hf": [[6.105, 7.742, 8.608], [10.533, 4.416, 9.2], [8.158, 0.298, 5.692], [2.078, 3.309, 0.976]], "O": [[6.008, 2.787, 1.341], [6.501, 0.052, 1.183], [6.533, 1.396, 6.784], [8.427, 9.222, 0.37], [9.003, 0.214, 8.87], [3.899, 9.333, 2.624], [6.048, 3.914, 4.069], [8.63, 4.351, 5.303], [9.995, 10.29, 6.145], [6.446, 4.163, 9.818], [9.685, 0.404, 3.25], [9.004, 7.948, 2.328], [1.386, 0.494, 8.154], [5.903, 6.959, 6.664], [7.549, 6.571, 4.641], [1.041, 3.527, 7.572], [7.251, 5.484, 1.605], [6.457, 7.494, 0.094], [10.514, 2.98, 3.954], [1.273, 1.802, 5.775], [1.563, 5.125, 10.409], [4.295, 8.716, 7.893], [3.406, 5.927, 6.885], [6.294, 9.708, 9.091], [10.404, 7.314, 10.511], [2.498, 7.423, 4.973], [6.464, 4.352, 6.936], [3.689, 3.512, 8.645], [1.827, 5.989, 2.317], [8.943, 2.028, 6.558], [0.97, 5.975, 8.09], [9.064, 5.08, 10.505], [3.411, 0.689, 6.17], [7.221, 0.854, 3.908], [8.939, 1.289, 0.8], [0.172, 3.83, 1.664], [2.397, 3.479, 3.03], [1.99, 0.249, 3.729], [6.45, 8.656, 2.819], [3.901, 4.276, 0.434], [3.667, 3.324, 5.805], [3.368, 1.689, 0.75], [2.453, 7.507, 9.722], [4.807, 6.277, 9.267], [0.393, 8.444, 4.519], [4.623, 9.17, 5.386], [3.722, 9.713, 0.083], [9.157, 4.523, 7.635], [1.713, 8.414, 1.808], [9.605, 6.994, 6.067], [1.077, 2.702, 9.851], [0.925, 1.416, 1.476], [4.048, 0.908, 8.65], [6.763, 1.776, 9.541], [1.949, 8.645, 6.999], [1.171, 10.033, 10.448], [9.787, 5.813, 3.309], [8.302, 9.113, 4.445], [4.614, 1.549, 3.49], [8.257, 3.059, 2.52], [6.885, 9.473, 6.452], [9.149, 2.806, 9.369], [4.429, 6.945, 1.599], [0.947, 5.047, 5.162], [4.732, 6.638, 4.519], [7.916, 6.941, 8.511]], "Ti": [[9.996, 1.965, 2.475], [6.183, 2.228, 3.118], [7.615, 0.02, 9.992], [0.743, 4.715, 3.23], [9.48, 7.635, 4.137], [3.855, 7.714, 6.222], [1.39, 7.024, 0.549]], "Zr": [[2.343, 10.395, 1.603], [10.552, 0.998, 9.918], [2.982, 5.489, 8.868], [0.986, 6.781, 6.284], [8.131, 9.92, 2.376], [3.138, 7.472, 3.057], [7.929, 3.348, 0.418], [8.518, 7.052, 0.512], [5.483, 5.554, 0.528], [2.55, 9.538, 8.978], [4.826, 2.454, 10.137], [6.37, 8.228, 4.778], [7.987, 5.93, 6.728], [1.211, 10.202, 5.637], [10.38, 3.386, 5.976], [5.124, 10.561, 7.065], [7.96, 4.832, 3.534], [7.598, 2.837, 7.851], [2.879, 2.016, 4.336], [5.285, 8.993, 1.149], [2.555, 2.111, 7.532], [4.944, 4.834, 5.687]]}}, "structure_relaxed_by_dft": {"cubic_cell_side_angstrom": 10.6, "positions_angstrom": {"Hf": [[6.107, 7.741, 8.605], [10.54, 4.421, 9.219], [8.169, 0.304, 5.688], [2.093, 3.303, 0.988]], "O": [[6.019, 2.759, 1.347], [6.504, 0.03, 1.151], [6.546, 1.394, 6.8], [8.444, 9.228, 0.348], [9.0, 0.25, 8.856], [3.894, 9.33, 2.641], [6.053, 3.922, 4.07], [8.65, 4.387, 5.296], [10.0, 10.297, 6.146], [6.448, 4.157, 9.827], [9.675, 0.415, 3.271], [9.001, 7.957, 2.318], [1.392, 0.493, 8.172], [5.913, 6.949, 6.667], [7.549, 6.583, 4.633], [1.041, 3.538, 7.583], [7.246, 5.495, 1.6], [6.449, 7.503, 0.081], [10.523, 2.988, 3.958], [1.272, 1.801, 5.784], [1.577, 5.118, 10.421], [4.299, 8.722, 7.905], [3.401, 5.945, 6.875], [6.313, 9.718, 9.052], [10.418, 7.313, 10.523], [2.497, 7.46, 4.975], [6.478, 4.344, 6.926], [3.685, 3.524, 8.664], [1.823, 5.979, 2.329], [8.947, 2.042, 6.537], [0.967, 5.978, 8.094], [9.068, 5.084, 10.513], [3.412, 0.691, 6.181], [7.213, 0.855, 3.909], [8.941, 1.283, 0.82], [0.17, 3.826, 1.657], [2.394, 3.47, 3.034], [1.989, 0.254, 3.734], [6.461, 8.675, 2.819], [3.92, 4.252, 0.467], [3.66, 3.335, 5.826], [3.368, 1.669, 0.758], [2.45, 7.502, 9.728], [4.801, 6.274, 9.259], [0.386, 8.452, 4.526], [4.62, 9.174, 5.398], [3.724, 9.701, 0.083], [9.151, 4.514, 7.652], [1.717, 8.405, 1.803], [9.614, 6.984, 6.058], [1.098, 2.701, 9.857], [0.923, 1.416, 1.481], [4.071, 0.923, 8.662], [6.783, 1.781, 9.56], [1.955, 8.645, 7.016], [1.167, 10.036, 10.465], [9.786, 5.81, 3.286], [8.313, 9.122, 4.445], [4.607, 1.55, 3.486], [8.263, 3.063, 2.531], [6.888, 9.476, 6.437], [9.179, 2.806, 9.392], [4.425, 6.939, 1.598], [0.948, 5.059, 5.16], [4.731, 6.642, 4.515], [7.923, 6.94, 8.525]], "Ti": [[10.0, 1.972, 2.476], [6.182, 2.232, 3.125], [7.615, 0.014, 9.976], [0.723, 4.717, 3.229], [9.477, 7.643, 4.129], [3.846, 7.738, 6.236], [1.398, 7.014, 0.556]], "Zr": [[2.343, 10.403, 1.611], [10.567, 1.003, 9.918], [2.971, 5.491, 8.851], [0.987, 6.791, 6.281], [8.143, 9.933, 2.356], [3.135, 7.462, 3.062], [7.933, 3.34, 0.431], [8.518, 7.058, 0.488], [5.477, 5.558, 0.508], [2.546, 9.531, 8.997], [4.827, 2.439, 10.142], [6.373, 8.243, 4.774], [7.995, 5.931, 6.726], [1.214, 10.209, 5.641], [10.387, 3.393, 5.981], [5.134, 10.571, 7.072], [7.942, 4.849, 3.525], [7.615, 2.837, 7.864], [2.881, 2.02, 4.358], [5.277, 8.985, 1.168], [2.555, 2.119, 7.553], [4.948, 4.844, 5.694]]}}, "run_times": ["melt and quench on the learned potential PET-MAD-S 1.6 (with VASP's single points, to correct its pressure), 6 runs (99 to 102 atoms): 3,652 to 10,370 s each on 4 vCPUs (AMD EPYC, Intel Xeon).", "r²SCAN+rVV10 relaxation in VASP, 6 runs (99 to 102 atoms): 322 to 506 s each on 16 vCPUs (AMD EPYC, Intel Xeon).", "r²SCAN response to a field in VASP, 4 runs (99 to 102 atoms): 1,160 to 2,588 s each on 16 vCPUs (AMD EPYC, Intel Xeon).", "r²SCAN+rVV10 force constants in VASP, 4 runs (99 to 102 atoms): 667 to 1,468 s each on 16 vCPUs (AMD EPYC, Intel Xeon).", "r²SCAN+rVV10 elastic constants in VASP, 6 runs (99 to 102 atoms): 900 to 2,847 s each on 16 vCPUs (AMD EPYC).", "HSE06 levels in VASP, 4 runs (99 to 102 atoms): 188 to 231 s each on 16 vCPUs (AMD EPYC, Intel Xeon).", "r²SCAN optical spectrum in VASP, 4 runs (99 to 102 atoms): 529 to 945 s each on 16 vCPUs (AMD EPYC, Intel Xeon)."]}